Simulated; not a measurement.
{"formula": "Cs5Nb2S4Cl9", "space_group": "Immm", "property": "dielectric response", "method": {"name": "r²SCAN perturbation theory for the field, and r²SCAN+rVV10 finite displacements for the vibrations, at 0 K", "program": "dft", "known_error": "In our tests against measurements, in r²SCAN, electronic permittivities under 5, in transition metals' compounds, were typically 10% off (4 crystals), and static ones under 20 were 4% off (85, mostly measured at room temperature)."}, "notes": ["The indices and the reflectance, at normal incidence, hold well below the gap and above the vibrations, and the polarisability is by Clausius and Mossotti's relation. A single permittivity is a mean over directions, and the single index and the reflectance follow from the mean electronic permittivity. The principal indices are listed lowest first, and the birefringence is their spread.", "Tensors have x along a and y in the plane of a and b, and a Born tensor is that of the atom at its site's listed position, with a row for each direction of the field. An element's sites are numbered in the structure's order.", "The listed frequencies are harmonic, at Γ and transverse, with each degenerate set given once. Stability away from Γ wasn't calculated.", "The remaining notes are on the crystal's structure and ground state.", "The gap in r²SCAN+rVV10 is typically 20 to 30% too narrow, by our tests."], "structure": {"cell": {"a": 7.167, "b": 10.336, "c": 16.25}, "sites": [["Cs", "2a", 0, 0, 0], ["Cs", "8l", 0, 0.2798, 0.3369], ["Nb", "4j", 0.5, 0, 0.4106], ["S", "8n", 0.2475, 0.4029, 0], ["Cl", "2b", 0, 0.5, 0.5], ["Cl", "8l", 0, 0.254, 0.1295], ["Cl", "8m", 0.2596, 0, 0.2962]], "relaxed_in": "r²SCAN+rVV10", "starting_structure": "a calculated one from the Materials Project"}, "values": {"static_permittivity": 5.79, "electronic_permittivity": 3.22, "ionic_permittivity": 2.57, "refractive_index": 1.79, "principal_refractive_indices": [1.751, 1.79, 1.84], "birefringence": 0.089, "reflectance_below_the_gap": 0.081, "electronic_polarisability_Å3_per_formula_unit": 61.1, "static_permittivity_tensor": [[6.16, 0, 0], [0, 5.6, 0], [0, 0, 5.6]], "electronic_permittivity_tensor": [[3.21, 0, 0], [0, 3.07, 0], [0, 0, 3.39]], "born_charges_e": [{"site": "Cs1", "mean": 1.37, "tensor": [[1.18, 0, 0], [0, 1.86, 0], [0, 0, 1.07]]}, {"site": "Cs2", "mean": 1.36, "tensor": [[1.34, 0, 0], [0, 1.32, -0.25], [0, -0.34, 1.44]]}, {"site": "Nb", "mean": 2.19, "tensor": [[1.94, 0, 0], [0, 2.14, 0], [0, 0, 2.49]]}, {"site": "S", "mean": -0.28, "tensor": [[-0.52, 0.82, 0], [0.25, -0.13, 0], [0, 0, -0.2]]}, {"site": "Cl1", "mean": -1.31, "tensor": [[-1.24, 0, 0], [0, -1.4, 0], [0, 0, -1.28]]}, {"site": "Cl2", "mean": -1.07, "tensor": [[-0.66, 0, 0], [0, -1.59, 0.31], [0, 0.43, -0.95]]}, {"site": "Cl3", "mean": -1.13, "tensor": [[-1.12, 0, -0.55], [0, -0.78, 0], [-0.65, 0, -1.48]]}], "infrared_active_frequencies_cm-1": [28, 30, 49, 60, 63, 65, 80, 84, 84, 102, 113, 117, 118, 150, 160, 163, 184, 201, 206, 219, 222, 261, 306, 341, 353, 590], "permittivity_that_each_adds": [0.11, 0.01, 0.03, 0.07, 0.49, 0.04, 0.21, 0.22, 0.33, 0.13, 0.04, 0.15, 0.11, 0.01, 0.13, 0.03, 0.05, 0.0, 0.01, 0.13, 0.06, 0.1, 0.05, 0.02, 0.03, 0.01], "other_optical_frequencies_cm-1": [48, 52, 54, 54, 59, 61, 63, 68, 71, 92, 111, 128, 140, 147, 148, 152, 178, 185, 188, 189, 194, 205, 215, 217, 232, 286, 293, 309, 314, 330, 600], "highest_polar_longitudinal_frequency_cm-1": 592}, "ground_state": {"method": "r²SCAN+rVV10", "program": "dft", "energy_above_hull_meV_per_atom": 0, "magnetic_order": "none"}, "notes_on_the_results": {"notes": ["Of the 2.57 that the ions add to the mean permittivity, 0.49 comes from the vibration at 63 cm⁻¹ (kinetic energy 54% Cs, 17% Nb, 15% S and 14% Cl), 0.33 from that at 84 cm⁻¹ (56% Cs, 17% Cl, 16% Nb and 11% S) and 0.22 from that at 84 cm⁻¹ (85% Cl and 15% Cs). The lowest vibration that adds 0.1 or more is at 28 cm⁻¹ (76% Cs and 17% Cl), and adds 0.11. The polar vibrations' mean frequency, weighted by what each adds and taken over inverse squares, is 74 cm⁻¹.", "The lowest optical vibration's kinetic energy is 76% Cs and 17% Cl, and the highest one's 99% S.", "The structure's symmetry forbids piezoelectricity."]}, "run_times": {"this_property": ["r²SCAN+rVV10 finite-difference Γ-point phonons with their ground state (20 atoms, 24 k-points): 2.0 min on 16 vCPUs (AMD EPYC).", "r²SCAN DFPT permittivity and Born charges with their ground state (20 atoms, 24 k-points, further k-points of its own for the field's response): 22 s on 16 vCPUs (AMD EPYC).", "Together these used 37 vCPU-minutes."]}}